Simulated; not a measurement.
{"formula": "Mg2Ru2Si", "space_group": "P4/mbm", "property": "orbital make-up of the electronic states", "method": {"name": "r²SCAN, with Löwdin's projections of the states", "program": "our DFT code", "known_error": "In our tests on 61 crystals, our DFT code and VASP agreed within 0.05 eV on a centre and 1 point on a share nine times in ten, but another choice of orbitals often changes a share by 10 to 60% of itself, and typically moves a centre by 0.1 eV, or by 0.3 for an early metal's d and 0.7 for a metal's p."}, "notes": ["Our DFT code projects the states on free atoms' orbitals, made orthogonal by Löwdin's method, and our own script averages over energy, so counts and shares are approximate.", "A shell's centre is the mean energy of the middle 80% of its filled states, over all its element's atoms, and its marks are the means around their 10% and 90% points. Its count includes its share of the bonds, so a formally empty shell has one too.", "Energies are from the Fermi level, and states are counted down to −12 eV, or −17 for Si 3p. A shell may have gaps between its marks, so its centre is a mean and needn't be a level. Weight in a distant band can pull a mark far out, and the centre too.", "Densities of states are of both spins, and are converged to about 5%, except beside narrow peaks and in dips. Those at the Fermi level are averaged over about 0.1 eV, so beside a steep edge they take in its tail.", "The rest of the states lies in shells that aren't named, such as most elements' outer s, or in no orbital, as between the atoms. Most metals' empty p shells aren't projected on, so their neighbours' counts and shares take in part of that weight."], "caution": "The crystal's structure or ground state is in some doubt; see the notes after the results.", "values": {"filled_shells": {"Ru 4d": {"electrons_per_atom": 7.8, "centre_eV": -2.25, "lower_mark_eV": -4.2, "upper_mark_eV": -0.5}, "Si 3p": {"electrons_per_atom": 3.0, "centre_eV": -3.63, "lower_mark_eV": -5.3, "upper_mark_eV": -1.6}}, "states_at_the_fermi_level_per_eV_per_atom": 0.57, "mean_states_per_eV_per_atom_in_ranges_from_the_fermi_level": {"−1.5 to 0 eV": 0.79, "−0.3 to 0 eV": 0.83, "0 to 0.3 eV": 0.48, "0 to 1.5 eV": 0.34}, "shares_at_the_fermi_level_percent": {"Ru 4d": 83, "Si 3p": 4, "the rest": 14}, "states_at_the_fermi_level_per_eV_per_atom_of_its_element": {"Ru 4d": 1.18, "Si 3p": 0.1}}, "structure": {"cell": {"a": 6.111, "c": 4.29}, "sites": [["Mg", "4g", 0.1663, 0.6663, 0], ["Ru", "4h", 0.3557, 0.8557, 0.5], ["Si", "2b", 0, 0, 0.5]], "relaxed_in": "r²SCAN", "starting_structure": "a calculated one from the Open Quantum Materials Database"}, "ground_state": {"method": "r²SCAN", "program": "our DFT code", "energy_above_hull_meV_per_atom": 20, "magnetic_order": "antiferromagnetic", "kind_of_order_is_decided_in_this_method": false}, "notes_on_the_results": {"notes": ["Within 1.5 eV of the Fermi level the density of states, per eV and atom and averaged over about 0.1 eV, is highest (1.00) at −1.35 eV. Within 1.5 eV of the Fermi level it is lowest (0.19) at +0.45 eV.", "The remaining notes are on the crystal's structure and ground state.", "The magnetic order is undecided, since the lowest states are too close to rank with confidence. DFT often gives a metal weak moments that the real one lacks, so this one's may not be real."]}, "run_times": {"this_property": ["Our DFT code, r²SCAN single point with density of states (20 atoms, 144 k-points, 968-point k-mesh for the density of states, spin-polarised): 43 s on 16 vCPUs (AMD EPYC)."]}}